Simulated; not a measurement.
{"formula": "BiGaO3", "space_group": "R-3", "property": "orbital make-up of the electronic states", "method": {"name": "r²SCAN+rVV10, with Löwdin's projections of the states", "program": "our DFT code", "known_error": "In our tests on 61 crystals, our DFT code and VASP agreed within 0.05 eV on a centre and 1 point on a share nine times in ten, but another choice of orbitals often changes a share by 10 to 60% of itself, and typically moves a centre by 0.1 eV, or by 0.3 for an early metal's d and 0.7 for a metal's p."}, "notes": ["Our DFT code projects the states on free atoms' orbitals, made orthogonal by Löwdin's method, and our own script averages over energy, so counts and shares are approximate.", "A shell's centre is the mean energy of the middle 80% of its filled states, over all its element's atoms, and its marks are the means around their 10% and 90% points. Its count includes its share of the bonds, so a formally empty shell has one too.", "What a shell has below the lowest energy that is counted, as in the 2s bands of N, O and F, is left out, so its count can be short.", "Energies are from the valence-band top, and states are counted down to −12 eV, or −17 for Bi 6s and Ga 4s. A shell may have gaps between its marks, so its centre is a mean and needn't be a level. Weight in a distant band can pull a mark far out, and the centre too.", "The shares of the highest filled and the lowest empty state are means over any states that are degenerate with them. Those within 0.3 eV can differ, since a flatter band nearby can outweigh that state.", "The rest of the states lies in shells that aren't named, such as most elements' outer s, or in no orbital, as between the atoms.", "These states are calculated without spin–orbit coupling, which would split Bi 6p.", "The remaining notes are on the crystal's structure and ground state.", "Without spin–orbit coupling, a wide gap in r²SCAN+rVV10 of an oxide of Bi is typically within about 10% of the measured edge of absorption.", "With spin–orbit coupling a gap in r²SCAN+rVV10 is usually too narrow, so it needn't be nearer the real one than the gap without."], "caution": "The crystal's structure or ground state is in some doubt; see the notes after the results.", "values": {"filled_shells": {"Bi 6s": {"electrons_per_atom": 1.6, "centre_eV": -8.21, "lower_mark_eV": -9.9, "upper_mark_eV": -1.5}, "Bi 6p": {"electrons_per_atom": 1.5, "centre_eV": -2.97, "lower_mark_eV": -5.3, "upper_mark_eV": -0.9}, "Ga 4s": {"electrons_per_atom": 0.5, "centre_eV": -5.47, "lower_mark_eV": -6.9, "upper_mark_eV": -3.4}, "Ga 4p": {"electrons_per_atom": 0.7, "centre_eV": -3.47, "lower_mark_eV": -5.0, "upper_mark_eV": -1.7}, "O 2p": {"electrons_per_atom": 4.9, "centre_eV": -2.24, "lower_mark_eV": -5.3, "upper_mark_eV": -0.6}}, "shares_within_0.3_eV_of_the_valence_band_top_percent": {"O 2p": 82, "Bi 6s": 8, "Bi 6p": 7, "Ga 4p": 1, "the rest": 3}, "shares_within_0.3_eV_of_the_conduction_band_bottom_percent": {"Bi 6p": 62, "O 2p": 20, "Ga 4p": 2, "Ga 4s": 2, "the rest": 14}, "shares_of_the_highest_filled_state_percent": {"O 2p": 80, "Bi 6s": 8, "Bi 6p": 8, "the rest": 3}, "shares_of_the_lowest_empty_state_percent": {"Bi 6p": 62, "O 2p": 19, "Ga 4p": 3, "Ga 4s": 2, "the rest": 14}}, "structure": {"cell": {"a": 5.131, "c": 19.093}, "sites": [["Bi", "6c", 0, 0, 0.108], ["Ga", "6c", 0, 0, 0.3339], ["O", "18f", 0.0008, 0.3606, 0.943]], "relaxed_in": "r²SCAN+rVV10", "starting_structure": "a calculated one from the Open Quantum Materials Database"}, "ground_state": {"method": "r²SCAN+rVV10", "program": "our DFT code", "energy_above_hull_meV_per_atom": 75, "magnetic_order": "none"}, "notes_on_the_results": {"notes": ["The remaining notes are on the crystal's structure and ground state.", "Another structure of this formula, a measured one (COD 4002370) in space group Pcca, lies 59 meV per atom below the crystal."]}, "run_times": {"this_property": ["Our DFT code, r²SCAN+rVV10 single point with density of states (10 atoms, 6×6×6 k-mesh, 13×13×13 k-mesh for the density of states): 21 s on 16 vCPUs (Intel Xeon)."]}}